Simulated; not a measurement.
{"formula": "Zr6NbAl5", "space_group": "P2/m", "property": "relaxed structure and formation energy", "method": {"name": "r²SCAN", "program": "dft", "known_error": "On alloys and other crystals with few anions or none in our tests, it missed measured formation enthalpies by 0.05 eV per atom and volumes by 1.5% on average. Its competing phases and elements may have used any of our builds. Put on one zero, their energies agreed within 0.13 meV per atom in nine of ten, but about one magnetic run in fifty ended in another state."}, "notes": ["A learned potential took the relaxation's first steps, and DFT finished it. No distortion of lower symmetry was looked for, except any that an order of spins or orbitals brings, so the crystal may be unstable against one.", "The hull is built from a list of measured and predicted phases of these elements, in the same method. Most of those were relaxed by a learned potential and then loosely by DFT, which in a few left the potential's cell as it was.", "In our tests the cohesive energies of 22 transition metals missed by 0.4 eV per atom on average, and a compound carries its elements' errors in proportion.", "The states at the Fermi level are averaged over about 0.1 eV.", "A label such as Zr1 counts that element's sites, in the structure's order.", "The formation energy is relative to ω-Zr (lower in r²SCAN than its usual form), bcc Nb and fcc Al.", "Our list of phases has no other structure of this formula, so none was compared."], "values": {"formation_energy_eV_per_atom": -0.403, "energy_above_hull_meV_per_atom": 89, "cohesive_energy_eV_per_atom": 5.28, "band_gap_eV": 0.0, "states_at_fermi_level_per_eV_per_atom": 0.69, "unenhanced_sommerfeld_coefficient_mJ_per_K2_per_mol_of_atoms": 1.63, "density_g_per_cm3": 5.51, "volume_Å3_per_atom": 19.47, "magnetic_order": "none", "dimensions_of_bonding": 3, "is_polar": false, "nearest_neighbours_Å": {"Zr–Al": 2.92, "Zr–Nb": 2.95}, "neighbours": {"Zr1": "6 Al (2 at 2.92, 2 at 2.94 and 2 at 2.99 Å), 2 Nb at 2.99 Å and 4 Zr (1 at 3.07, 2 at 3.20 and 1 at 3.23 Å) [cuboctahedron]", "Zr2": "7 Al at 2.94 to 3.05 Å, 1 Nb at 2.95 Å and 4 Zr at 3.09 to 3.20 Å [cuboctahedron]", "Nb": "8 Zr (4 at 2.95 and 4 at 2.99 Å) and 4 Al (2 at 3.13 and 2 at 3.15 Å) [cuboctahedron]", "Al1": "8 Zr (4 at 2.94 and 4 at 2.95 Å), 2 Nb at 3.15 Å and 2 Al at 3.25 Å [cuboctahedron]", "Al2": "8 Zr at 2.92 to 3.05 Å, 1 Nb at 3.13 Å and 3 Al (2 at 3.15 and 1 at 3.24 Å) [cuboctahedron]", "Al3": "8 Zr at 2.95 to 2.99 Å and 4 Al (1 at 2.99, 2 at 3.15 and 1 at 3.25 Å) [cuboctahedron]"}, "lowest_mixture_of_other_formulas": [{"formula": "Zr4Al3", "space_group": "P6/mmm", "share_of_atoms": 0.875, "formation_energy_eV_per_atom": -0.512, "structure_is_from": "the Materials Project"}, {"formula": "Nb2Al", "space_group": "P4_2/mnm", "share_of_atoms": 0.125, "formation_energy_eV_per_atom": -0.349, "structure_is_from": "the Materials Project"}], "energy_above_that_mixture_meV_per_atom": 89}, "structure": {"cell": {"a": 5.027, "b": 6.297, "c": 7.44, "beta": 97.23}, "sites": [["Zr", "2i", 0, 0.2563, 0], ["Zr", "4o", 0.3463, 0.2504, 0.6673], ["Nb", "1d", 0.5, 0, 0], ["Al", "1e", 0.5, 0.5, 0], ["Al", "2m", 0.1578, 0, 0.3235], ["Al", "2n", 0.1553, 0.5, 0.3413]], "relaxed_in": "r²SCAN", "before_relaxation": {"source": "a calculated one from the Alexandria database", "space_group": "P2/m", "cell": {"a": 5.05, "b": 6.294, "c": 7.447, "beta": 96.7}, "sites": [["Zr", "2i", 0, 0.2565, 0], ["Zr", "4o", 0.3456, 0.2508, 0.6679], ["Nb", "1d", 0.5, 0, 0], ["Al", "1e", 0.5, 0.5, 0], ["Al", "2m", 0.1591, 0, 0.3251], ["Al", "2n", 0.1563, 0.5, 0.3411]]}}, "notes_on_the_results": {"notes": ["No lower state came from starting with parallel or opposed spins."]}, "run_times": {"relaxation_and_ground_state": ["The learned potential PET-MAD, first guess at the structure, which DFT may not use (12 atoms): 11 s on 4 vCPUs (AMD EPYC).", "r²SCAN single point, 3 runs (12 atoms): from 10 s to 14 s (both of those: 144 k-points, light settings) on 4 vCPUs (AMD EPYC), summing to 37 s.", "r²SCAN single point, 9 runs: from 9 s (12 atoms, 144 k-points, spin-polarised, light settings) to 22 s (24 atoms, 72 k-points, spin-polarised, light settings) on 16 vCPUs (AMD EPYC), summing to 1.9 min.", "r²SCAN relaxation (12 atoms, 180 k-points, 7 steps): 16 s on 16 vCPUs (AMD EPYC).", "r²SCAN single point with band energies (12 atoms, 192 k-points, bands at 281 k-points): 13 s on 16 vCPUs (AMD EPYC).", "Together these used 42 vCPU-minutes."]}}